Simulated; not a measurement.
{"formula": "Y3Ag5Al6", "space_group": "Immm", "property": "optical response and colour of a metal", "method": {"name": "r²SCAN", "program": "dft", "known_error": "In our tests on 21 metals, its reflectance near 633 nm missed the measured one by 4 percentage points in the median, but by 19 to 28 in copper, TiN and AuAl₂, and in an earlier test by 38 in VN."}, "notes": ["The spectrum is that of independent particles, without local fields or spin–orbit coupling. The free electrons' damping isn't calculated, but taken as 0.1 eV. The transitions between bands are smeared by 0.1 eV, and their lifetimes, which would smooth peaks and dips, are left out.", "A reflectance is a flat surface's at normal incidence, and the colour is that of its mirror reflection in daylight. They and ε are means over polarisations. The film is free-standing and has that mean ε, and the sunlight is AM1.5G. The sphere is far smaller than the wavelength, and a value for a range is a mean over photon energy.", "r²SCAN puts the filled d bands of Ag too high, so any transitions from them begin too low, in a true metal by some tenths of an eV.", "The lowest plasmon is taken as the first energy at which ε₁ rises through zero with an ε₂ under 2, or under 5 if that zero is sharp. The strongest peak of energy loss can lie far higher. Over 8 eV ε₁ often grazes zero, so the plasmon can be many eV wide, and another zero could have counted. Its energy hasn't been tested against measurement."], "structure": {"cell": {"a": 4.367, "b": 9.717, "c": 12.836}, "sites": [["Y", "2a", 0, 0, 0], ["Y", "4i", 0, 0, 0.2963], ["Ag", "2d", 0.5, 0, 0.5], ["Ag", "8l", 0, 0.3577, 0.339], ["Al", "4h", 0, 0.1902, 0.5], ["Al", "8l", 0, 0.2808, 0.1347]], "relaxed_in": "r²SCAN", "starting_structure": "a calculated one from the Alexandria database"}, "values": {"unscreened_plasma_energy_of_free_electrons_eV": 3.76, "least_unscreened_plasma_energy_over_polarisations_eV": 2.67, "polarisation_of_plasmon_and_onset": "along a", "lowest_plasmon_eV": 13.32, "interband_onset_eV": null, "reflectance_percent": {"450 nm": 52, "550 nm": 58, "633 nm": 62, "650 nm": 62}, "permittivity_at_633_nm": {"ε1": -6.9, "ε2": 22}, "interband_ε2": {"0.5 eV": 56, "0.75 eV": 50, "1 eV": 42, "1.25 eV": 30, "1.5 eV": 27, "2 eV": 21, "3 eV": 12, "5 eV": 7.8}, "plasmonic_quality_−ε1/ε2_at_633_nm": 0.31, "colour_CIELAB": {"L*": 81, "a*": 1, "b*": 6, "C*": 6}, "sunlight_absorbed_by_an_opaque_piece_percent": 39, "daylight_through_a_10_nm_film_percent": 25, "width_of_hyperbolic_range_eV": 0.0, "absorption_of_a_small_sphere_in_water_um2_per_um3": {"400 to 700 nm": 18, "700 to 1350 nm": 4.9}, "mean_interband_ε2_from_800_to_2500_nm": 40}, "ground_state": {"method": "r²SCAN", "program": "dft", "energy_above_hull_meV_per_atom": 52, "magnetic_order": "none"}, "notes_on_the_results": {"notes": ["The free electrons' plasma energy is 3.76 eV (4.7 along a, 2.7 along b and 3.6 along c). The plasmon is given for light polarised along a, where the crystal conducts best. With the transitions between bands, the lowest plasmon lies at 13.32 eV, where that polarisation's ε₁ rises through zero and ε₂, with the free electrons' part, is 0.72.", "For light polarised along a, the ε₂ of the transitions between bands is already over 1 at 0.3 eV, the lowest energy that is looked at, so no onset is given. A clear window, in which it stays under 1 just above the plasmon, is looked for only where the plasmon lies under 5 eV.", "At 633 nm, depending on the polarisation, it reflects 64% along a, 63% along b and 59% along c, a contrast of 5 points.", "The absorption of a small sphere of it in water has no strong, clear peak between 0.5 and 5 eV, but rises to 69 μm² per μm³ by 5 eV. The sphere's plasmon needs ε₁ near −3.5 and a small ε₂.", "From 0.38 eV to 1.01 eV, ε₁ is negative for one polarisation and positive for another, and that is the widest of several such stretches. But to count as hyperbolic it has to be larger in size than ε₂ in both, and no such range is 0.05 eV wide. Within that stretch it comes nearest at 0.52 eV, where ε is −57 + 73i along a, 19 + 65i along b and −21 + 57i along c."]}, "run_times": {"this_property": ["r²SCAN single point with independent-particle optics (14 atoms, 288 k-points, 144-point k-mesh for the optics, 169 bands, k·p interpolation between the k-points): 46 s on 16 vCPUs (AMD EPYC)."]}}